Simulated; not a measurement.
{"formula": "ScCrMn", "space_group": "I2_12_12_1", "property": "electric field gradients and quadrupole couplings", "method": {"name": "r²SCAN", "program": "dft", "known_error": "In our tests on 74 crystals, none a known magnet or with a U, 83 quadrupole couplings lay typically 10% from the measured ones, but small ones can be far off, and in four salts with nearly degenerate d orbitals Fe's Mössbauer splittings were mostly 1.6 to 3 times too large."}, "notes": ["The gradients are for atoms at rest. Vzz is the tensor's principal value of largest size. A coupling is the size of eQVzz/h, for the isotope's tabulated quadrupole moment Q (Stone, IAEA, INDC(NDS)-0833, 2021).", "The gradients are those of the magnetic state, whose order, uneven filling of the orbitals or slight distortion can give a site a gradient or an asymmetry that the structure's symmetry forbids. Where it makes a site's atoms differ, the largest is given. An NQR line leaves out the hyperfine field of that order, which would split it.", "The remaining notes are on the crystal's structure and ground state.", "r²SCAN puts the magnetic metals Cr, Fe and Co too low in energy beside many of their compounds, so one that has been made can seem unstable, most of all where that element is among its competing phases.", "r²SCAN can give a metal moments that are too large, or that the real one lacks, and can choose the wrong order.", "r²SCAN's large moments on Cr or Mn made several metals' volumes over 5% too large in our tests."], "caution": "Some of these results are doubtful; see the notes after them.", "values": {"sites": {"Sc": {"Vzz_1e21_V_per_m2": 1.46, "asymmetry": 0.75, "Vzz_axis": "at 58° to its shortest bond (to Cr)", "isotope": "45Sc", "quadrupole_coupling_size_MHz": 7.77, "highest_NQR_line_MHz": 1.57}, "Cr": {"Vzz_1e21_V_per_m2": -1.72, "asymmetry": 0.89, "isotope": "53Cr", "quadrupole_coupling_size_MHz": 6.24, "highest_NQR_line_MHz": 3.51}, "Mn": {"Vzz_1e21_V_per_m2": -3.2, "asymmetry": 0.27, "isotope": "55Mn", "quadrupole_coupling_size_MHz": 25.5, "highest_NQR_line_MHz": 7.55}}}, "structure": {"cell": {"a": 5.162, "b": 5.402, "c": 7.743}, "sites": [["Sc", "4c", 0, 0.25, 0.1264], ["Cr", "4a", 0.4771, 0, 0.25], ["Mn", "4b", 0.25, 0.7864, 0]], "relaxed_in": "r²SCAN", "starting_structure": "a calculated one from the Alexandria database"}, "ground_state": {"method": "r²SCAN", "program": "dft", "energy_above_hull_meV_per_atom": 51, "magnetic_order": "antiferromagnetic"}, "notes_on_the_results": {"notes": ["At Cr and Mn, a coarser mesh of k-points may change the gradient by up to a quarter, or by 0.04 × 10²¹ V/m² where it is small.", "Where the asymmetry is near 1, Vzz's sign and axis say little.", "The remaining notes are on the crystal's structure and ground state.", "The crystal's relaxation began in space group Imma with 6 atoms in the primitive cell, and didn't keep that symmetry.", "Another structure of this formula, one from the Materials Project in space group Amm2, lies 7 meV per atom below the crystal."]}, "run_times": {"this_property": ["r²SCAN single point with electric field gradients, 2 runs (12 atoms, spin-polarised): 32 s (420 k-points) and 64 s (864 k-points) on 16 vCPUs (AMD EPYC)."]}}